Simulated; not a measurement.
{"formula": "Li2TaNbO6", "space_group": "R3", "property": "pair of antisites", "of": {"defect": "Nb and Ta on each other's sites", "charge": 0}, "method": {"name": "r²SCAN supercell, relaxed in a fixed cell", "program": "dft", "known_error": "It wasn't checked against measurement; in seven tests a larger cell changed it by up to 0.34 eV, and may change it by more where the two atoms aren't neighbours or leave their sites."}, "notes": ["Two nearby atoms of unlike elements, from among Li, Nb and Ta, were exchanged in a supercell of 80 atoms that repeats every 10.3 Å, and all atoms were relaxed in the fixed cell.", "Only the neutral defect was calculated, though in a crystal with a gap a charged one may cost less.", "An element's sites are numbered in the order in which the structure lists them.", "The values leave out spin–orbit coupling.", "The remaining notes are on the crystal's structure and ground state.", "In a wide-gap oxide of Ti, V, Nb, Ta, Mo or W, the gap in r²SCAN is typically 0 to 15% below the measured edge of absorption, by our tests."], "caution": "Some of these results are doubtful; see the notes after them.", "values": {"energy_to_exchange_two_nearby_atoms_eV": -0.03}, "structure": {"cell": {"a": 5.136, "c": 13.84}, "sites": [["Li", "3a", 0, 0, 0], ["Li", "3a", 0, 0, 0.4965], ["Ta", "3a", 0, 0, 0.7152], ["Nb", "3a", 0, 0, 0.2159], ["O", "9b", 0.0456, 0.3437, 0.7814], ["O", "9b", 0.0466, 0.7029, 0.2817]], "relaxed_in": "r²SCAN", "starting_structure": "an ordered model of a disordered alloy, made by putting other elements into a structure from the Materials Project or the Crystallography Open Database and relaxing it with the learned potential PET-OMat"}, "ground_state": {"method": "r²SCAN", "program": "dft", "energy_above_hull_meV_per_atom": 2, "magnetic_order": "none"}, "notes_on_the_results": {"notes": ["The cheapest pair is Nb–Ta (3.76 Å), whose exchange takes −0.03 eV. Since that is below zero, the crystal is lower with some atoms exchanged than in this order.", "The mean distance to the atoms that were nearest to each site goes from 2.00 to 2.00 Å with Ta on Nb's site (6 O, which end at 1.90 to 2.10 Å) and from 2.00 to 2.00 Å with Nb on Ta's site (6 O, which end at 1.88 to 2.13 Å).", "The crystal's gap in r²SCAN is 4.07 eV, and the swap leaves no level deep in it, and no free electrons or holes.", "A learned potential (PET-OMat) gave DFT its first guesses, and found no other low minimum by pushing the atoms around this pair, leaving aside any in which it goes back. Also relaxed: Nb–Ta (3.75 Å), at the same energy. Further pairs were relaxed only with that potential, which puts Li1–Ta (3.04 Å), Li2–Ta (3.03 Å), Li2–Nb (3.05 Å) and 3 more higher, though it can misrank them."]}, "run_times": {"this_property": ["The learned potential PET-OMat, relaxations of a supercell with an antisite pair (80 atoms, 8 defect positions): 85 s on 16 vCPUs (AMD EPYC).", "r²SCAN relaxation in a fixed cell, 3 runs (80 atoms, 2×2×2 k-mesh, 5 steps): 26 to 33 s each on 16 vCPUs (AMD EPYC), summing to 86 s.", "r²SCAN single point, 6 runs (80 atoms): from 30 s (2×2×2 k-mesh, spin-polarised) to 48 s (25 k-points) on 16 vCPUs (AMD EPYC), summing to 3.6 min.", "r²SCAN single point (10 atoms, 200 k-points): 12 s on 4 vCPUs (AMD EPYC).", "Together these used 1.7 vCPU-hours.", "Its runs, timed or not, include those on the perfect crystal."]}}